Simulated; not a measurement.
{"formula": "BaTiGe2O7", "space_group": "C2", "property": "spin–orbit splittings at the band edges", "method": {"name": "r²SCAN with spin–orbit coupling", "program": "dft", "known_error": "In our tests on 11 semiconductors with no atom heavier than tellurium, r²SCAN's split-off energies were typically 5% under the measured ones (in Carrier and Wei, arXiv:cond-mat/0403409), while its gaps are usually too narrow, and its spin splittings have had only one test against measurement (Sakano et al., arXiv:1205.3005)."}, "notes": ["The bands, and so the gap, were made self-consistent with spin–orbit coupling, with no atom moved.", "Coordinates of k are in the reciprocal axes of the conventional cell.", "The remaining notes are on the crystal's structure and ground state.", "In a wide-gap oxide of Ti, V, Nb, Ta, Mo or W, the gap in r²SCAN is typically 0 to 15% below the measured edge of absorption, by our tests."], "values": {"r²SCAN_gap_without_the_coupling_eV": 3.25, "r²SCAN_gap_with_the_coupling_eV": 3.24, "valence_top_at": "near k = (0.06, 1, 0.47)", "conduction_bottom_at": "Γ", "valence_spin_splitting_meV": 2, "valence_spin_splitting_coefficient_α_eV_Å": 0.05, "conduction_spin_splitting_meV": 0, "conduction_spin_splitting_coefficient_α_eV_Å": "under 0.05"}, "structure": {"cell": {"a": 7.192, "b": 8.562, "c": 4.822, "beta": 97.46}, "sites": [["Ba", "2a", 0, 0, 0], ["Ti", "2a", 0, 0.5739, 0], ["Ge", "4c", 0.2195, 0.2576, 0.4371], ["O", "2b", 0, 0.1707, 0.5], ["O", "4c", 0.1369, 0.7589, 0.2498], ["O", "4c", 0.1584, 0.4238, 0.228], ["O", "4c", 0.189, 0.614, 0.7707]], "relaxed_in": "r²SCAN", "starting_structure": "a guess, made by putting other elements into a known structure and scaling its cell"}, "ground_state": {"method": "r²SCAN", "program": "dft", "energy_above_hull_meV_per_atom": 111, "magnetic_order": "none"}, "notes_on_the_results": {"notes": ["Without the coupling, neither edge is a threefold level that lies clear of the other bands, so no split-off energy is given.", "Spins at the valence edge: the band's two branches lie 1.6 meV apart. The edge lies 0.061 Å⁻¹ from the zone-boundary point k = (0, 1, 0.5), where time reversal makes them meet, and under 1 meV higher than the band there. Near that point they part by 2αk, with a linear coefficient α of 0.05 eV Å along [2 0 3], under 0.05 along [0 1 0], and next to nothing at right angles to both. The edge was found in a direction in which α is under 0.05 eV Å. The spins mix Rashba's pattern with a radial one. Their component along any one axis makes up at most 82% of their squared length, with each direction of k weighted by its splitting squared. Rashba's pattern makes up 25% of the spins' squared length, with the same weights.", "Spins at the conduction edge: the band's two branches lie within 1 meV of each other. Near Γ they have no splitting that is linear in k, or one with a coefficient under 0.05 eV Å. The fit gives about 0.011, which is too small to be resolved here."]}, "run_times": {"this_property": ["r²SCAN+SOC single point with band energies (11 atoms, 64 k-points, with a search for the band edges over many further k-points): 42 s on 16 vCPUs (AMD EPYC)."]}}